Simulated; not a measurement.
{"formula": "Sc2Zr2CBi2", "space_group": "I4/mmm", "property": "Bader charges", "method": {"name": "r²SCAN, with Bader's analysis of the density", "program": "our DFT code", "known_error": "In our tests on over 100 crystals, our DFT code's and VASP's mean charges of an element differed by 0.01 e in the median, and by about 0.3 e at most, in perchlorates, where our DFT code's match a calculation with all the electrons."}, "notes": ["A Bader charge is not an oxidation state: in a salt it's usually smaller, and in an alloy it also counts how the atoms share the space.", "Our own script averages the atoms' charges, and gives any maximum of the density on a bond between two like atoms of a non-metal or metalloid to those atoms.", "Electrons between the atoms, as in an electride, count as an atom's unless the density has a maximum there.", "The values leave out spin–orbit coupling."], "structure": {"cell": {"a": 4.512, "c": 15.277}, "sites": [["Sc", "4e", 0, 0, 0.1501], ["Zr", "4c", 0, 0.5, 0], ["C", "2a", 0, 0, 0], ["Bi", "4e", 0, 0, 0.3512]], "relaxed_in": "r²SCAN", "starting_structure": "a calculated one from the Alexandria database"}, "values": {"mean_charges_e": {"Sc": 1.48, "Zr": 1.31, "C": -2.29, "Bi": -1.63}, "mean_basin_volumes_Å3": {"Sc": 13.2, "Zr": 15.9, "C": 15.0, "Bi": 41.1}}, "ground_state": {"method": "r²SCAN", "program": "our DFT code", "energy_above_hull_meV_per_atom": 114, "magnetic_order": "none"}, "run_times": {"this_property": ["Our DFT code, r²SCAN single point with Bader charges (7 atoms, 576 k-points): 29 s on 4 vCPUs (Intel Xeon)."]}}